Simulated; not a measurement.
{"formula": "EuBi3O4Br4", "space_group": "P4mm", "property": "magnetic ground state among collinear orders", "method": {"name": "r²SCAN+rVV10", "program": "dft", "known_error": "On compounds whose moments are Eu's in our tests, it told rightly whether a magnet has a net moment or is an antiferromagnet in 40 of 65, gave a net moment to 25 of the 51 antiferromagnets, and gave moments to all 6 that have no magnetic order. Its competing phases and elements may have used any of our builds. Put on one zero, their energies agreed within 0.13 meV per atom in nine of ten, but about one magnetic run in fifty ended in another state."}, "notes": ["The moments are spins alone, and a site's is that within a sphere whose radius is about 0.4 of its atom's shortest bond.", "A label such as O1 counts that element's sites, in the structure's order.", "The values with spin–orbit coupling rest on a further run, with no atom moved and the spins started along c. All the others leave it out.", "The polarisation is averaged over about 0.1 eV.", "r²SCAN can make the volume of a compound of divalent Eu 5% too small. It also binds trivalent Eu too weakly, by about 0.6 eV for each Eu atom beyond its usual error, in our test against measurement."], "caution": "Some of these results are doubtful; see the notes after them.", "structure": {"cell": {"a": 3.915, "c": 16.222}, "sites": [["Eu", "1a", 0, 0, 0], ["Bi", "1a", 0, 0, 0.5006], ["Bi", "1b", 0.5, 0.5, 0.1503], ["Bi", "1b", 0.5, 0.5, 0.6543], ["O", "2c", 0.5, 0, 0.0759], ["O", "2c", 0.5, 0, 0.5783], ["Br", "1a", 0, 0, 0.25], ["Br", "1a", 0, 0, 0.7515], ["Br", "1b", 0.5, 0.5, 0.407], ["Br", "1b", 0.5, 0.5, 0.9065]], "relaxed_in": "r²SCAN+rVV10", "starting_structure": "a calculated one, made by putting other elements into a structure from the Materials Project or the Crystallography Open Database and relaxing it with the learned potential PET-OMat"}, "values": {"magnetic_order": "ferromagnetic", "kind_of_order_is_decided_in_this_method": false, "net_moment_μB_per_formula_unit": 6.0, "magnetisation_T": 0.28, "site_moments_μB": {"Eu": 6.04, "O1": -0.08, "Br1": -0.04}, "spin_polarisation_at_fermi_level_percent": 94, "whole_band_gap_of_the_insulating_spin_eV": 2.4, "with_spin_orbit": {"sizes_of_spin_moments_μB": {"Eu": 6.01}, "net_spin_moment_μB_per_formula_unit": 5.98}, "without_it_on_the_same_k_points": {"sizes_of_spin_moments_μB": {"Eu": 6.04}, "net_spin_moment_μB_per_formula_unit": 6.0}, "list_of_orders": [{"order": "parallel spins", "energy_meV_per_magnetic_atom": 0}, {"order": "spins opposed in none of the Eu–Eu pairs at 3.92 Å, none at 5.54 Å and all at 16.22 Å", "energy_meV_per_magnetic_atom": 0.0}, {"order": "spins opposed in half of the Eu–Eu pairs at 3.92 Å, all at 5.54 Å and all at 16.22 Å", "energy_meV_per_magnetic_atom": 11.3}, {"order": "spins opposed in half of the Eu–Eu pairs at 3.92 Å, all at 5.54 Å and none at 16.22 Å", "energy_meV_per_magnetic_atom": 12.7}, {"order": "spins opposed in all of the Eu–Eu pairs at 3.92 Å, none at 5.54 Å and all at 16.22 Å", "energy_meV_per_magnetic_atom": 19.2}]}, "ground_state": {"method": "r²SCAN+rVV10", "program": "dft", "energy_above_hull_meV_per_atom": 3}, "notes_on_the_results": {"notes": ["By their coarse meshes of k-points, the list's energies can be several meV off.", "The crystal's relaxation moved far from the starting structure.", "Its Eu has a moment of about 6 μB, which marks it as trivalent, or nearly so. The real trivalent ion has no moment in its ground state, since its orbital moment, which is left out here, cancels its spin. r²SCAN+rVV10 also puts its one empty majority-spin 4f level at or just above the Fermi level, which closes any real gap or makes it far too narrow.", "The magnetic order is undecided, since the lowest states are too close to rank with confidence. One of them has opposed spins and no net moment, and the values are for another.", "This is the lowest state found from 15 collinear starts. The list's distances and energies, per Eu, are from rougher runs with fewer k-points, on the structure relaxed from parallel spins. With the full k-points, and relaxed only where that promised a gain, the best other state lies within 0.1 meV per Eu of it. The list leaves out further states, from +14.1 up.", "The ground state's Fermi level lies about 0.4 eV below a gap of about 1.9 eV, with 1 hole between them for every 12 atoms. It is a half-metal, with its gap in the minority spin. The polarisation's average reaches an edge of that gap, so the polarisation isn't a half-metal's 100% in the other spin, and the crystal may only be near one. r²SCAN puts europium's filled 4f states too high, which often closes a gap, and then makes its magnetic order and spin polarisation unreliable. In that functional the crystal's electrons nearly fill whole bands, so the real one may well be a semiconductor.", "r²SCAN+rVV10 can choose the wrong magnetic order in a metal."]}}